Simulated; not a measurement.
{"formula": "CaY2F8", "space_group": "Fmm2", "property": "phonon spectrum", "method": {"name": "harmonic phonons by finite displacements in r²SCAN", "program": "Our DFT code for the forces and phonopy 4.13 for the interpolation, with our own scripts for the force constants and sums", "known_error": "In our tests of r²SCAN, 11 of 136 crystals with a measured structure had an imaginary mode, and in 7 crystals whose lowest mode was at 20i to 73i cm⁻¹, VASP's lay within 9 cm⁻¹ of it."}, "notes": ["The force constants are from frozen waves at 5 distinct wavevectors, on a superlattice that is at least 10 Å across.", "The LO–TO splitting is from Born charges and ε∞ found by perturbation theory in our DFT code with r²SCAN.", "The optical frequencies at Γ are without the shift of the longitudinal modes.", "The zone's boundary is listed only where a wave doubles the cell.", "The dispersion's lines are in the reciprocal axes of the conventional cell, and run from Γ up to the wave that doubles the primitive cell. A point with * is interpolated, which is least sure for the lowest branches, and can make a real mode imaginary. At ζ = 0 the longitudinal modes have their shift for that direction.", "A negative frequency is an imaginary one.", "Wavevectors q are in the reciprocal axes of the conventional cell.", "The remaining notes are on the crystal's structure and ground state.", "The gap of a halide in r²SCAN is typically 25 to 35% too narrow, by our tests."], "caution": "Some of these results are doubtful; see the notes after them.", "values": {"has_imaginary_modes": true, "most_imaginary_frequency_cm-1": -48, "most_imaginary_at": "q = (0, 0, 1)", "highest_frequency_cm-1": 540, "optical_frequencies_at_gamma_cm-1": [48, 87, 122, 129, 139, 151, 184, 192, 204, 211, 218, 236, 241, 244, 264, 272, 279, 284, 291, 305, 315, 316, 340, 378, 390, 397, 414, 465, 489, 496], "highest_longitudinal_frequency_at_gamma_cm-1": 540, "frequencies_at_zone_boundary_cm-1": {"q = (0, 0, 1)": [-48, 20, 44, 79, 122, 133, 139, 146, 151, 169, 183, 202, 202, 203, 228, 242, 245, 266, 275, 276, 290, 303, 320, 331, 361, 364, 379, 398, 414, 445, 457, 484, 514], "q = (0, 1, 0)": [-26, -20, 94, 112, 116, 122, 124, 126, 149, 161, 162, 200, 200, 221, 235, 244, 252, 259, 260, 293, 307, 311, 313, 320, 322, 356, 388, 401, 436, 441, 474, 501, 519], "q = (1, 0, 0)": [61, 71, 75, 98, 114, 115, 135, 138, 139, 158, 159, 190, 203, 218, 218, 232, 248, 272, 294, 303, 304, 308, 310, 334, 336, 355, 357, 386, 437, 445, 463, 487, 509], "q = (1/2, 1/2, 1/2)": [61, 72, 82, 94, 114, 122, 133, 146, 150, 165, 177, 193, 197, 219, 227, 233, 246, 262, 268, 281, 299, 306, 309, 324, 344, 355, 383, 390, 439, 457, 469, 500, 510]}, "dispersion_cm-1": {"(ζ, 0, 0)": {"ζ = 0": [0, 0, 0, 52, 87, 122, 130, 151, 175, 184, 192, 208, 211, 218, 236, 241, 257, 264, 272, 284, 288, 291, 305, 315, 316, 340, 390, 397, 414, 465, 489, 496, 525], "ζ = 1/2*": [25, 65, 88, 98, 106, 119, 129, 150, 156, 159, 193, 194, 203, 210, 230, 240, 250, 260, 275, 296, 298, 307, 311, 315, 320, 349, 378, 389, 442, 460, 475, 498, 510], "ζ = 1": [61, 71, 75, 98, 114, 115, 135, 138, 139, 158, 159, 190, 203, 218, 218, 232, 248, 272, 294, 303, 304, 308, 310, 334, 336, 355, 357, 386, 437, 445, 463, 487, 509]}, "(0, ζ, 0)": {"ζ = 0": [0, 0, 0, 48, 87, 129, 134, 139, 151, 192, 194, 204, 211, 219, 236, 244, 264, 272, 277, 279, 291, 299, 305, 315, 320, 378, 380, 390, 414, 465, 486, 489, 514], "ζ = 1/2*": [25, 27, 52, 87, 101, 119, 131, 142, 163, 164, 174, 193, 208, 214, 235, 252, 256, 258, 284, 291, 301, 304, 306, 313, 320, 366, 381, 395, 427, 457, 476, 498, 517], "ζ = 1": [-26, -20, 94, 112, 116, 122, 124, 126, 149, 161, 162, 200, 200, 221, 235, 244, 252, 259, 260, 293, 307, 311, 313, 320, 322, 356, 388, 401, 436, 441, 474, 501, 519]}, "(0, 0, ζ)": {"ζ = 0": [0, 0, 0, 48, 87, 122, 129, 139, 158, 184, 194, 204, 211, 218, 241, 244, 244, 264, 279, 281, 284, 291, 315, 316, 329, 340, 378, 397, 414, 453, 489, 496, 540], "ζ = 1/2*": [-33, 30, 32, 96, 100, 112, 125, 148, 148, 165, 200, 201, 202, 209, 233, 244, 253, 257, 278, 282, 291, 298, 320, 323, 342, 348, 379, 397, 414, 449, 480, 488, 528], "ζ = 1": [-48, 20, 44, 79, 122, 133, 139, 146, 151, 169, 183, 202, 202, 203, 228, 242, 245, 266, 275, 276, 290, 303, 320, 331, 361, 364, 379, 398, 414, 445, 457, 484, 514]}}, "density_of_states": {"bin_width_cm-1": 40, "percent_of_modes": [2, 6, 9, 10, 10, 10, 10, 13, 8, 6, 4, 6, 6, 0], "percent_imaginary": 0.3}, "mean_frequency_cm-1": null, "zero_point_energy_meV_per_atom": null, "vibrational_entropy_J_per_K_mol_atoms": null, "isochoric_heat_capacity_J_per_K_mol_atoms": null}, "structure": {"cell": {"a": 7.135, "b": 10.721, "c": 8.369}, "sites": [["Ca", "4a", 0, 0, 0], ["Y", "8c", 0, 0.1791, 0.4068], ["F", "4a", 0, 0, 0.2593], ["F", "4a", 0, 0, 0.5527], ["F", "8c", 0, 0.2281, 0.1462], ["F", "16e", 0.1922, 0.1404, 0.8957]], "relaxed_in": "r²SCAN", "starting_structure": "a calculated one from the Alexandria database"}, "ground_state": {"method": "r²SCAN", "program": "our DFT code", "energy_above_hull_meV_per_atom": 52, "magnetic_order": "none"}, "notes_on_the_results": {"notes": ["There are imaginary modes at 2 of the 5 wavevectors that were calculated. The lowest calculated mode is 48i cm⁻¹ at the zone-boundary point q = (0, 0, 1). It has 89% of its kinetic energy on F and 10% on Ca. F moves furthest. So the crystal would distort at 0 K, unless zero-point motion prevents it. Heat can make such a structure stable, which harmonic phonons can't show.", "The sums over the modes don't count as values, since they need every mode to be real. With every imaginary mode, which is 0.3% of all, taken as a real one of the same size, the sums over the zone give a mean frequency of 257 cm⁻¹, a zero-point energy of 47.8 meV per atom, and at 298 K an entropy of 25.6 and a heat capacity of 21.5 J/(K·mol of atoms)."]}, "run_times": {"this_property": ["Our DFT code, r²SCAN single point, 21 runs (11 atoms, 128 k-points): 10 to 20 s each on 4 vCPUs (AMD EPYC), summing to 5.7 min.", "Our DFT code, r²SCAN single point, 64 runs (22 atoms): from 8 s to 16 s (both of those: 64 k-points) on 16 vCPUs (AMD EPYC), summing to 13 min.", "Our DFT code, r²SCAN DFPT permittivity and Born charges with their ground state (11 atoms, 75 k-points, further k-points of its own for the field's response): 7 s on 16 vCPUs (AMD EPYC).", "phonopy, phonon spectrum and thermal properties from given force constants (11 atoms): 4 s on 4 vCPUs (AMD EPYC).", "phonopy, phonon density of states from given force constants (11 atoms): 2 s on 4 vCPUs (AMD EPYC).", "phonopy, phonon dispersion from given force constants (11 atoms): 1 s on 4 vCPUs (AMD EPYC).", "Together these used 4.0 vCPU-hours."]}}